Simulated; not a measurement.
{"material": "amorphous Si₆₆Zn₂₃Ca₁₁ oxide", "family": "silicate glasses and oxynitrides", "design": {"base": "Si", "second": "Ca", "second_percent": 11, "third": "Zn", "third_percent": 23, "fourth": null, "fourth_percent": 0, "nitrogen": 0}, "nominal_atomic_percent": {"Ca": 4.14, "O": 62.41, "Si": 24.81, "Zn": 8.65}, "method": "The learned potential PET-MAD-S 1.6 cooled 6 melts of about 100 atoms (starting temperature 3800 to 4400 K) at 84 to 97 K/ps, with its pressure corrected to DFT's, to 45% of their starting temperature, and then to 300 K in a few ps. r²SCAN+rVV10 then relaxed each glass's atoms and volume at 0 K. Springs kept the hot anions from pairing. So fast a quench leaves more disorder than a real glass has, and the composition may really crystallise or unmix. VASP then calculated the cells in r²SCAN+rVV10 at one k-point, without spin. A cell counts as relaxed if no force is over 0.15 eV/Å. A learned potential proposes how the ions follow a strain or a field, and directions in which it slides are pinned. That can leave one cell's modulus a fifth too high. The moduli are Voigt's averages, an upper bound. Neighbours are counted within 1.32 times the cation's usual distance to its three nearest anions, and their means are over the cations. The mean bond length averages each kind of bond's median. The formation energy is from the elements' crystals and molecules, whose runs had their own cutoff and k-meshes, with no correction. The electrons' responses are plain r²SCAN's. The spectrum is of independent electrons on a finer mesh, with the empty bands raised by HSE06's shift. Tauc's line is fitted where α is 30,000 to 200,000 per cm, and no gap is given where it ends well below the cells' lowest transitions. The index is at 633 nm, from ε∞ in a finite field, with that spectrum's dispersion.", "check_against_measurements": {"summary": "Against measurements on dense films and bulk glasses of oxides and oxynitrides, this method's mean error, and its root-mean-square error in a change, were: density 1% low and 5% (45 cases); Young's modulus 18% low and 21% (29 cases); index 1% high and 3% (34 cases); dielectric constant κ 3% low and 37% (76 cases); Tauc gap 13% low and 23% (31 cases, and 1 with no value). Over amorphous materials of all sorts, they were 1% high and 2% for 50 bond lengths, and 1% high and 13% for 53 coordination numbers. No formation energy or thermal conductivity was compared.", "properties": {"density": {"bar": "met", "least_change_taken_as_resolved": "12%"}, "Young's modulus": {"bar": "missed, with an error in a change of 21% (23% among films), against a bar of 11% and 64% for predicting no change", "least_change_taken_as_resolved": "26%"}, "refractive index": {"bar": "missed, with an error in a change of 4.1% among films, against a bar of 3.5% and 19% for predicting no change", "least_change_taken_as_resolved": "7%"}, "dielectric constant κ": {"bar": "missed, with an error in a change of 37% (45% among films), against a bar of 15% and 90% for predicting no change", "least_change_taken_as_resolved": "45%"}, "Tauc gap": {"bar": "missed, with an error in a change of 23%, against a bar of 9% and 39% for predicting no change", "least_change_taken_as_resolved": "26%"}, "mean bond length": {"bar": "missed, with an error in a change of 2.7% among films, against a bar of 2% and 22% for predicting no change", "least_change_taken_as_resolved": "4%"}, "mean coordination number": {"bar": "missed, with an error in a change of 13% (15% among films), against a bar of 10% and 69% for predicting no change", "least_change_taken_as_resolved": "17%"}}}, "density_g_per_cm3": {"mean": 2.917, "standard_error": 0.027, "cells": 6}, "youngs_modulus_gpa": {"mean": 69.244, "standard_error": 2.618, "cells": 5}, "refractive_index": {"mean": 1.576, "standard_error": 0.007, "cells": 4}, "static_dielectric_constant": {"mean": 6.272, "standard_error": 0.095, "cells": 4}, "tauc_gap_ev": {"mean": 5.149, "standard_error": 0.081, "cells": 4}, "mean_coordination": {"mean": 4.212, "standard_error": 0.014, "cells": 6}, "mean_bond_length_angstrom": {"mean": 1.822, "standard_error": 0.008, "cells": 6}, "formation_energy_ev_per_atom": {"mean": -2.757, "standard_error": 0.01, "cells": 6}, "reuss_lower_bound_on_youngs_modulus_gpa": 62.085, "neighbours": {"Ca": {"O": {"number": 5.96, "median_distance_angstrom": 2.42}}, "O": {"Ca": {"number": 0.397, "median_distance_angstrom": 2.42}, "Si": {"number": 1.592, "median_distance_angstrom": 1.624}, "Zn": {"number": 0.549, "median_distance_angstrom": 1.964}}, "Si": {"O": {"number": 4.007, "median_distance_angstrom": 1.624}}, "Zn": {"O": {"number": 3.962, "median_distance_angstrom": 1.964}}}, "spectrum": {"note": "Near and below the gap it includes the defect states that so fast a quench leaves.", "photon_energy_ev": [4.1, 4.6, 5.1, 5.6, 6.1, 6.6, 7.1, 7.6, 8.1], "epsilon_2": [0.0, 0.0, 0.009, 0.055, 0.136, 0.217, 0.334, 0.482, 0.64]}, "notes_on_the_results": {"remarks": ["Cell 3 gave no elastic constants. They came out unstable, which this method's noise can cause.", "HSE06's highest filled and lowest empty levels at Γ, which may be a defect's, lie 5.10, 4.76, 4.88, 4.82 eV apart in the cells. It puts the six levels on each side of the gap 1.27 eV further apart, on average, than r²SCAN does.", "Tauc's line is fitted to the cells' mean r²SCAN spectrum of independent electrons, raised by that much, where α is 30,000 to 200,000 cm⁻¹. α first reaches 10,000 cm⁻¹ at 5.65 eV and 100,000 cm⁻¹ at 7.55 eV.", "The cells' own indices are 1.581, 1.583, 1.556, 1.586, and those cells' mean density is 2.897 g/cm³."]}, "run_times": ["melt and quench on the learned potential PET-MAD-S 1.6 (with VASP's single points, to correct its pressure), 6 runs (98 to 101 atoms): 3,524 to 9,009 s each on 4 vCPUs (AMD EPYC, Intel Xeon).", "r²SCAN+rVV10 relaxation in VASP, 6 runs (98 to 101 atoms): 614 to 3,551 s each on 16 vCPUs (AMD EPYC).", "r²SCAN response to a field in VASP, 4 runs (99 to 101 atoms): 1,234 to 2,352 s each on 16 vCPUs (AMD EPYC).", "r²SCAN+rVV10 force constants in VASP, 4 runs (99 to 101 atoms): 1,385 to 1,730 s each on 16 vCPUs (AMD EPYC).", "r²SCAN+rVV10 elastic constants in VASP, 5 runs (98 to 101 atoms): 2,200 to 2,833 s each on 16 vCPUs (AMD EPYC, Intel Xeon).", "HSE06 levels in VASP, 4 runs (99 to 101 atoms): 216 to 276 s each on 16 vCPUs (AMD EPYC, Intel Xeon).", "r²SCAN optical spectrum in VASP, 4 runs (99 to 101 atoms): 753 to 1,062 s each on 16 vCPUs (AMD EPYC).", "r²SCAN+rVV10 elastic constants in VASP, with no result: 2,323 s on 16 vCPUs (AMD EPYC)."]}